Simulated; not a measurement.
{"formula": "HfSnO3", "space_group": "R-3", "property": "electronic permittivity and Born charges", "method": {"name": "HSE06 perturbation theory, with the ions held, on the structure from r²SCAN+rVV10", "program": "dft", "known_error": "In our tests of HSE06 on 19 crystals without moments, the electronic permittivity was typically 2% from the measured one, and at worst 35% too low."}, "notes": ["The indices and the reflectance, at normal incidence, hold well below the gap and above the vibrations, and the polarisability is by Clausius and Mossotti's relation. A single permittivity is a mean over directions, and the single index and the reflectance follow from the mean electronic permittivity. The principal indices are listed lowest first, and the birefringence is their spread.", "Tensors have x along a and y in the plane of a and b, and a Born tensor is that of the atom at its site's listed position, with a row for each direction of the field.", "The structure's stability wasn't tested in HSE06.", "The values leave out spin–orbit coupling.", "The remaining notes are on the crystal's structure and ground state.", "The gap in r²SCAN+rVV10 is typically 20 to 30% too narrow, by our tests."], "caution": "Some of these results are doubtful; see the notes after them.", "structure": {"cell": {"a": 5.376, "c": 20.384}, "sites": [["Hf", "6c", 0, 0, 0.1674], ["Sn", "6c", 0, 0, 0.3921], ["O", "18f", 0.0014, 0.3442, 0.5539]], "relaxed_in": "r²SCAN+rVV10", "starting_structure": "a calculated one from the Materials Project"}, "values": {"electronic_permittivity": 4.21, "refractive_index": 2.05, "principal_refractive_indices": [1.962, 2.097, 2.097], "birefringence": 0.135, "reflectance_below_the_gap": 0.119, "electronic_polarisability_Å3_per_formula_unit": 10.5, "electronic_permittivity_tensor": [[4.4, 0, 0], [0, 4.4, 0], [0, 0, 3.85]], "born_charges_e": [{"site": "Hf", "mean": 5.2, "tensor": [[5.9, 0.07, 0], [-0.07, 5.9, 0], [0, 0, 3.8]]}, {"site": "Sn", "mean": 2.81, "tensor": [[2.75, -0.01, 0], [0.01, 2.75, 0], [0, 0, 2.95]]}, {"site": "O", "mean": -2.67, "tensor": [[-2.85, 0.09, -0.69], [0.13, -2.92, 1.43], [-0.58, 1.15, -2.25]]}]}, "ground_state": {"method": "r²SCAN+rVV10", "program": "dft", "energy_above_hull_meV_per_atom": 149, "magnetic_order": "none"}, "notes_on_the_results": {"notes": ["Those differ slightly, which adds to the error of any difference between the runs, and can by itself fail a check.", "The field's k-mesh was a little too coarse. So HSE06's response is corrected by two thirds of the change that r²SCAN shows from that mesh to a converged one, since HSE06's electronic permittivity changed by about that share in our tests. Uncorrected, the mean electronic permittivity is 4.12.", "The remaining notes are on the crystal's structure and ground state.", "Learned potentials relaxed some other structures of this formula and put them higher, and DFT didn't calculate them, so one may still be lower."]}, "run_times": {"this_property": ["HSE06 single point (10 atoms, 16 k-points): 6 s on 16 vCPUs (AMD EPYC).", "HSE06 DFPT permittivity and Born charges with their ground state (10 atoms, 16 k-points): 3.4 min on 16 vCPUs (AMD EPYC).", "r²SCAN DFPT permittivity and Born charges with their ground state (10 atoms, 16 k-points): 75 s on 4 vCPUs (Intel Xeon).", "r²SCAN DFPT permittivity and Born charges with their ground state (10 atoms, 81 k-points, further k-points of its own for the field's response): 10 s on 16 vCPUs (AMD EPYC).", "Together these used 64 vCPU-minutes."]}}